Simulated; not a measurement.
{"formula": "Mg2Ni12P7", "space_group": "P-3", "property": "Bader charges", "method": {"name": "r²SCAN, with Bader's analysis of the density", "program": "our DFT code", "known_error": "In our tests on over 100 crystals, our DFT code's and VASP's mean charges of an element differed by 0.01 e in the median, and by about 0.3 e at most, in perchlorates, where our DFT code's match a calculation with all the electrons."}, "notes": ["Sites are numbered by element in the order of the structure's list, and are given only where an element's atoms differ by 0.05 e or more.", "A Bader charge is not an oxidation state: in a salt it's usually smaller, and in an alloy it also counts how the atoms share the space.", "Our own script averages the atoms' charges, and gives any maximum of the density on a bond between two like atoms of a non-metal or metalloid to those atoms.", "Electrons between the atoms, as in an electride, count as an atom's unless the density has a maximum there."], "caution": "The crystal's structure or ground state is in some doubt; see the notes after the results.", "structure": {"cell": {"a": 9.024, "c": 3.522}, "sites": [["Mg", "2d", "1/3", "2/3", 0.2476], ["Ni", "6g", 0.0635, 0.4402, 0.7478], ["Ni", "6g", 0.1142, 0.2579, 0.2522], ["P", "1a", 0, 0, 0], ["P", "6g", 0.118, 0.7059, 0.7493]], "relaxed_in": "r²SCAN", "starting_structure": "a calculated one from the Alexandria database"}, "values": {"mean_charges_e": {"Mg": 1.69, "Ni": 0.1, "P": -0.66}, "charges_of_unlike_sites_e": {"Ni1": 0.01, "Ni2": 0.2, "P1": -0.26, "P2": -0.72}, "mean_basin_volumes_Å3": {"Mg": 5.5, "Ni": 10.9, "P": 15.3}}, "ground_state": {"method": "r²SCAN", "program": "our DFT code", "energy_above_hull_meV_per_atom": 10, "magnetic_order": "none"}, "notes_on_the_results": {"notes": ["The remaining notes are on the crystal's structure and ground state.", "The crystal lies 10 meV per atom above another structure of this formula, one built by analogy with a form of Mg₂Co₁₂P₇, in space group P-6."]}, "run_times": {"this_property": ["Our DFT code, r²SCAN single point with Bader charges (21 atoms, 375 k-points): 41 s on 16 vCPUs (Intel Xeon)."]}}